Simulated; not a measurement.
{"formula": "Sc8Ga2Bi", "space_group": "C2/m", "property": "altermagnetism and spin splitting", "method": {"name": "r²SCAN", "program": "dft", "known_error": "Its classing of a given order agreed with a second analysis for all 137 antiferromagnets in our tests, so it is as sure as the calculated order and structure."}, "notes": ["The values leave out spin–orbit coupling."], "caution": "The crystal's structure or ground state is in some doubt; see the notes after the results.", "structure": {"cell": {"a": 15.788, "b": 4.516, "c": 7.537, "beta": 114.61}, "sites": [["Sc", "4i", 0.0996, 0, 0.4669], ["Sc", "4i", 0.1816, 0, 0.9304], ["Sc", "4i", 0.3317, 0, 0.753], ["Sc", "4i", 0.4559, 0, 0.2651], ["Ga", "4i", 0.2916, 0, 0.3347], ["Bi", "2a", 0, 0, 0]], "relaxed_in": "r²SCAN", "starting_structure": "a calculated one from the Alexandria database"}, "values": {"is_altermagnet": false, "largest_spin_moment_within_a_sphere_μB": 0.3}, "ground_state": {"method": "r²SCAN", "program": "dft", "energy_above_hull_meV_per_atom": 76, "magnetic_order": "antiferromagnetic", "kind_of_order_is_decided_in_this_method": false}, "notes_on_the_results": {"notes": ["In the calculated order, spins are parallel out to 3.41 Å, and opposed in all of the Sc3–Sc4 pairs at 3.53 Å and in none of the Sc3–Sc3 pairs at 4.25 Å. An element's sites are numbered as they come in the structure. The real crystal's pattern can be another.", "It isn't an altermagnet, since a translation takes one spin's atoms to the other's, which makes the two spins' bands the same at every k-point. None of the orders that were searched is one.", "The remaining notes are on the crystal's structure and ground state.", "The magnetic order is undecided, since the lowest states are too close to rank with confidence. DFT often gives a metal weak moments that the real one lacks, so this one's may not be real."]}}